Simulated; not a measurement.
{"formula": "C12H17NOZn", "space_group": "P-1", "property": "effective masses", "method": {"name": "r²SCAN+rVV10 without spin–orbit coupling or phonons, as the bare bands' conductivity masses, averaged over each edge's carriers at 300 K", "program": "The DFT code and BoltzTraP2 26.3.1"}, "notes": ["A carrier's mass is the harmonic mean over directions.", "The distance to the next band is the least at one k-point, among the states within 0.1 eV of the edge.", "A density-of-states mass gives the effective density of states at 300 K, and can lie under the conductivity mass where a band isn't parabolic.", "Coordinates of k are in the reciprocal axes of the conventional cell.", "The remaining notes are on the crystal's structure and ground state.", "In a crystal of molecules, the gap in r²SCAN+rVV10 was typically 35 to 45% narrower than by G₀W₀ in our tests."], "structure": {"cell": {"a": 8.044, "b": 8.662, "c": 9.383, "alpha": 78.23, "beta": 88.41, "gamma": 60.96}, "sites": [["N", "2i", 0.1896, 0.1241, 0.3429], ["H", "2i", 0.0639, 0.6821, 0.2634], ["H", "2i", 0.0946, 0.4598, 0.8027], ["H", "2i", 0.1277, 0.7699, 1.0065], ["H", "2i", 0.1134, 0.3314, 0.0661], ["H", "2i", 0.1389, 0.0294, 0.0957], ["H", "2i", 0.242, 0.5711, 0.9392], ["H", "2i", 0.2827, 0.9094, 0.8217], ["H", "2i", 0.27, 0.3662, 0.1683], ["H", "2i", 0.3156, 0.8398, 0.2206], ["H", "2i", 0.3607, 0.4726, 0.7063], ["H", "2i", 0.3777, 0.6369, 0.0294], ["H", "2i", 0.3544, 0.2478, 0.0264], ["H", "2i", 0.3968, 0.7081, 0.7594], ["H", "2i", 0.38, 0.933, 0.0568], ["H", "2i", 0.4611, 0.0256, 0.2628], ["H", "2i", 0.4704, 0.1825, 0.3766], ["H", "2i", 0.4645, 0.6698, 0.4795], ["Zn", "2i", 0.0488, 0.8887, 0.6614], ["C", "2i", 0.0531, 0.3102, 0.6719], ["C", "2i", 0.0727, 0.2238, 0.5577], ["C", "2i", 0.1507, 0.3933, 0.7125], ["C", "2i", 0.2135, 0.1951, 0.4475], ["C", "2i", 0.2528, 0.6886, 0.9523], ["C", "2i", 0.2659, 0.7958, 0.8051], ["C", "2i", 0.2595, 0.2704, 0.1146], ["C", "2i", 0.2852, 0.9656, 0.1446], ["C", "2i", 0.3068, 0.4014, 0.6561], ["C", "2i", 0.3107, 0.0921, 0.2213], ["C", "2i", 0.3671, 0.2319, 0.4555], ["C", "2i", 0.4064, 0.3215, 0.5429], ["O", "2i", 0.0438, 0.8383, 0.4555]], "relaxed_in": "r²SCAN+rVV10", "starting_structure": "a measured one from the Crystallography Open Database"}, "values": {"electron_mass_mₑ": 5.5, "electron_masses_by_direction_mₑ": {"at 4° from [1−10]": 2.5, "at 19° from c": 12, "at 15° from [11−1]": 17}, "electron_density_of_states_mass_mₑ": 4.8, "effective_density_of_conduction_states_at_300_K_per_cm3": 2.6e+20, "conduction_bottom_at": "zone-boundary point k = (0.5, 0, −0.5)", "distance_to_the_next_conduction_band_eV": 0.18, "hole_mass_mₑ": 9.5, "hole_masses_by_direction_mₑ": {"at 8° from b": 4.5, "at 20° from [1−11]": 15, "at 14° from [10−1]": 32}, "hole_density_of_states_mass_mₑ": 9.8, "effective_density_of_valence_states_at_300_K_per_cm3": 7.7e+20, "valence_top_at": "zone-boundary point k = (0, 0, 0.5)", "distance_to_the_next_valence_band_eV": 0.24}, "ground_state": {"method": "r²SCAN+rVV10", "program": "dft", "energy_above_hull_meV_per_atom": 166, "magnetic_order": "none"}, "notes_on_the_results": {"notes": ["The remaining notes are on the crystal's structure and ground state.", "Its volume ends 7% smaller than in the measured structure from which it began. The calculation leaves out thermal and zero-point expansion."], "on_the_method": {"known_error": "We have no test on crystals of molecules or on bands as narrow as its electrons' and holes', whose masses depend strongly on the functional, and whose real carriers often hop as small polarons."}}, "run_times": {"this_property": ["r²SCAN+rVV10 single point with band energies, 4 runs (64 atoms, 18 k-points): from 15 s (bands at 51 k-points) to 68 s (bands at 293 k-points) on 16 vCPUs (AMD EPYC), summing to 2.9 min.", "BoltzTraP2, band interpolation and Boltzmann transport (64 atoms, 6 bands, 304 irreducible k-points): 4 s on 4 vCPUs (AMD EPYC).", "Together these used 47 vCPU-minutes."]}}